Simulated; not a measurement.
{"formula": "UH2Br", "space_group": "R-3m", "property": "effective masses", "method": {"name": "r²SCAN+rVV10 without spin–orbit coupling or phonons, as the bare bands' conductivity masses, averaged over each edge's carriers at 300 K", "program": "The DFT code and BoltzTraP2 26.3.1", "known_error": "We have no test on magnets or on f bands, whose masses depend strongly on the functional."}, "notes": ["A carrier's mass is the harmonic mean over directions.", "The distance to the next band is the least at one k-point, among the states within 0.1 eV of the edge.", "The moments are held in their order, which a real crystal may have lost at 300 K. Another order, even of nearly the same energy, can halve or double a heavy mass.", "Values are capped at 50 mₑ. A heavier mass is only rough, and the interpolation's noise can make it far too light.", "In reality an actinide's 5f bands are much changed by spin–orbit coupling and by correlation, which are left out, so the figures for any edge that is made of them are only a rough guide.", "Coordinates of k are in the reciprocal axes of the conventional cell.", "The remaining notes are on the crystal's structure and ground state.", "A partly filled 5f shell has several states in r²SCAN, and a calculation can end in one that is up to 0.1 eV per atom above the lowest, with another gap and another ranking of the magnetic orders.", "The ground state's moments on uranium are the spins alone, without the orbital moments that spin–orbit coupling brings. The real moments on uranium, and their order, may be quite different, or they may vanish.", "r²SCAN puts the filled 5f levels of uranium too high and the empty ones too low, so the real gap may be much wider than r²SCAN's.", "r²SCAN+rVV10 can choose the wrong magnetic order, or give one to a crystal that really has none."], "caution": "Some of these results are doubtful; see the notes after them.", "values": {"electron_mass_mₑ": 1.6, "electron_masses_by_direction_mₑ": {"in the ab plane": 1.1, "along c": 8.1}, "electron_density_of_states_mass_mₑ": 4.1, "effective_density_of_conduction_states_at_300_K_per_cm3": 2.1e+20, "conduction_bottom_at": "zone-boundary point k = (0, 0.5, 1)", "distance_to_the_next_conduction_band_of_its_spin_eV": 0.77, "hole_mass_mₑ": 1.3, "hole_masses_by_direction_mₑ": {"in the ab plane": 0.88, "along c": "over 50"}, "hole_density_of_states_mass_mₑ": 2.1, "effective_density_of_valence_states_at_300_K_per_cm3": 7.8e+19, "valence_top_at": "Γ", "distance_to_the_next_valence_band_of_its_spin_eV": 0.2}, "structure": {"cell": {"a": 3.862, "c": 31.249}, "sites": [["U", "6c", 0, 0, 0.1148], ["H", "6c", 0, 0, 0.1879], ["H", "6c", 0, 0, 0.4533], ["Br", "6c", 0, 0, 0.2833]], "relaxed_in": "r²SCAN+rVV10", "starting_structure": "a calculated one from the Open Quantum Materials Database"}, "ground_state": {"method": "r²SCAN+rVV10", "program": "dft", "energy_above_hull_meV_per_atom": 6, "magnetic_order": "antiferromagnetic"}, "notes_on_the_results": {"notes": ["Holes, whose edge lies at Γ: 0.88 mₑ in the ab plane and 41000 along c, with a harmonic mean of 1.31. Their density-of-states mass, with all bands and valleys, is 2.12 mₑ. At the edge's own wavevector, the next band of its spin lies 0.28 eV lower. Among the states within 0.1 eV of the edge, that vertical distance falls to about 0.20 eV.", "HSE06 puts the conduction bottom at zone-boundary point k = (0, 0, 1.5), so the electrons' masses may differ from these.", "HSE06 puts the valence top at zone-boundary point k = (0, 0, 1.5), so the holes' masses may differ from these.", "The gap of these bands, 0.39 eV, is well under HSE06's, 1.67, so their edges may be other states than the real ones, or have other shapes."]}, "run_times": {"this_property": ["r²SCAN+rVV10 single point with band energies, 5 runs (8 atoms, 432 k-points, spin-polarised): from 29 s (bands at 49 k-points) to 70 s (bands at 320 k-points) on 16 vCPUs (Intel Xeon), summing to 4.9 min.", "r²SCAN+rVV10 single point with band energies (8 atoms, 432 k-points, bands at 1 k-point, spin-polarised): 1.7 min on 4 vCPUs (Intel Xeon).", "BoltzTraP2, band interpolation and Boltzmann transport (8 atoms, 12 bands, 490 irreducible k-points): 9 s on 4 vCPUs (AMD EPYC).", "Together these used 86 vCPU-minutes."]}}